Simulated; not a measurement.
{"formula": "Mg5Se4S", "space_group": "Immm", "property": "point defect", "of": {"defect": "S on Se's site", "site": ["Se", "4j", 0.5, 0, 0.0991]}, "method": {"name": "r²SCAN supercell at one k-point, searched from several starting structures in PBEsol, corrected for its size, and set against HSE06's band edges", "program": "VASP 6.6.1, with our DFT code for the band edges and the permittivity, and pydefect 0.10.1 for the correction"}, "notes": ["Aligned by the mean electrostatic potential, HSE06's valence-band top lies 0.33 eV below r²SCAN's, and its conduction-band bottom 0.10 eV below r²SCAN's, whose gap is 2.47 eV with the supercell's settings. Unless it is said below, a deep level stays put while those edges move, so its depth changes by that edge's shift.", "An electron that might trap itself beside it wasn't sought. Only the nearest neighbours are listed, so longer bonds may be left out. HSE06 often makes so wide a gap too narrow, by a few tenths of an eV or, in the widest, by over 2 eV, so levels may lie further from one edge or both than is given, and one just inside the true gap may be missed. The edges' error also passes into the formation energies of charged states, and of those with a shallow or localised carrier.", "The remaining notes are on the crystal's structure and ground state.", "The gap in r²SCAN is typically 20 to 30% too narrow, by our tests."], "caution": "Some of these results are doubtful; see the notes after them.", "structure": {"cell": {"a": 3.83, "b": 5.422, "c": 19.167}, "sites": [["Mg", "2a", 0, 0, 0], ["Mg", "4i", 0, 0, 0.2016], ["Mg", "4i", 0, 0, 0.4055], ["Se", "4j", 0.5, 0, 0.0991], ["Se", "4j", 0.5, 0, 0.302], ["S", "2d", 0.5, 0, 0.5]], "relaxed_in": "r²SCAN", "starting_structure": "a calculated one from the Alexandria database"}, "values": {"host_band_gap_eV": 2.69, "stable_charges": [0], "transition_levels": [], "formation_energy_with_fermi_level_at_valence_band_top_eV": {"0": 0.04}, "formation_energy_with_fermi_level_in_mid_gap_eV": 0.04, "growth_for_these_energies": {"favours_the_defect": "most", "chemical_potentials_from_elements_at_0_K_eV": {"S": -0.41, "Se": 0.0}, "in_equilibrium_with": ["the phases into which the crystal would decompose, in its place", "solid MgS from the Materials Project", "solid MgSe from the Materials Project"]}}, "ground_state": {"method": "r²SCAN", "program": "our DFT code", "energy_above_hull_meV_per_atom": 17, "magnetic_order": "none"}, "notes_on_the_results": {"notes": ["Charges from +2 to −2 were calculated, in a supercell of 60 atoms whose images lie 11.5 Å apart. There, at one mean-value k-point, away from Γ, VASP relaxed 17 defect structures with PBEsol, and then, with r²SCAN, the best at each charge that the defect held. A relaxation stops, often at its first step in the second functional, once it is predicted to gain under 4 meV more in the first or 8 meV in the second, and that gain is counted. One that runs out of steps may have up to 50 meV left. The size correction (after Kumagai and Oba) uses a static permittivity of 16.7 to 18.6 by axis. Of two sites it is on the one that is lowest at a charge of 0, by 0.02 eV in PBEsol. Its other charges were started only there, and on another site its levels may differ.", "The defect is neutral at every Fermi level, with no level in the gap.", "At a charge of 0, it has 6 Mg at 2.62 to 2.68 Å, where Se had 6 Mg at 2.70 to 2.74 Å.", "These energies put the crystal 17 meV per atom above its competing phases of other formulas, which is within the functional's error, so it is taken as level with them, which narrows the chemical potentials' range or fixes them.", "With the Fermi level at the valence-band top, the formation energy is 1.35 eV at a charge of +2. By these runs that charge is never stable, and in a larger cell the defect may not keep it."], "on_the_method": {"known_error": "This sort of defect wasn't checked systematically, but donors' levels deeper than 0.1 eV were 0.4 eV from measured ones on average, and anion vacancies' 0.6 eV; formation energies were 0.5 eV off for Schottky and Frenkel pairs, nearly all in halides, and a like calculation of neutral oxygen vacancies was 0.8 eV off."}}, "run_times": {"this_property": ["Our DFT code, r²SCAN single point (10 atoms, 48 k-points): 8 s on 4 vCPUs (AMD EPYC).", "Our DFT code, HSE06 single point with band energies (10 atoms, 64 k-points, bands at 1 k-point): 61 s on 16 vCPUs (AMD EPYC).", "Our DFT code, r²SCAN single point with band energies (10 atoms, 144 k-points, bands at 4 k-points): 11 s on 4 vCPUs (AMD EPYC).", "Our DFT code, r²SCAN DFPT Γ-point phonons, permittivity and Born charges with their ground state (10 atoms, 80 k-points, further k-points of its own for the field's response): 34 s on 16 vCPUs (AMD EPYC).", "pydefect, finite-size charge corrections, 16 runs: 2 to 4 s each on 4 vCPUs (AMD EPYC), summing to 39 s.", "Its runs, timed or not, include those on the perfect crystal, and any on an element, but not those behind its hull of competing phases."]}}